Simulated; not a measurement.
{"formula": "HfTiAs2", "space_group": "P-6m2", "property": "optical response and colour of a metal", "method": {"name": "r²SCAN", "program": "dft", "known_error": "In our tests on 21 metals, its reflectance near 633 nm missed the measured one by 4 percentage points in the median, but by 19 to 28 in copper, TiN and AuAl₂, and in an earlier test by 38 in VN."}, "notes": ["The spectrum is that of independent particles, without local fields or spin–orbit coupling. The free electrons' damping isn't calculated, but taken as 0.1 eV. The transitions between bands are smeared by 0.1 eV, and their lifetimes, which would smooth peaks and dips, are left out.", "A reflectance is a flat surface's at normal incidence, and the colour is that of its mirror reflection in daylight. They and ε are means over polarisations. The film is free-standing and has that mean ε, and the sunlight is AM1.5G. The sphere is far smaller than the wavelength, and a value for a range is a mean over photon energy. The dip is the lowest clear local minimum from 390 to 750 nm, and its place is only rough.", "The lowest plasmon is taken as the first energy at which ε₁ rises through zero with an ε₂ under 2, or under 5 if that zero is sharp. The strongest peak of energy loss can lie far higher. Over 8 eV ε₁ often grazes zero, so the plasmon can be many eV wide, and another zero could have counted. Its energy hasn't been tested against measurement."], "values": {"unscreened_plasma_energy_of_free_electrons_eV": 2.49, "least_unscreened_plasma_energy_over_polarisations_eV": 1.89, "polarisation_of_plasmon_and_onset": "across c", "lowest_plasmon_eV": 19.21, "interband_onset_eV": null, "reflectance_percent": {"450 nm": 41, "550 nm": 43, "633 nm": 52, "650 nm": 53}, "permittivity_at_633_nm": {"ε1": -1.7, "ε2": 16}, "dip_in_reflectance": {"wavelength_nm": 440, "reflectance_percent": 40}, "interband_ε2": {"0.5 eV": 57, "0.75 eV": 45, "1 eV": 37, "1.25 eV": 33, "1.5 eV": 24, "2 eV": 15, "3 eV": 13, "5 eV": 9.0}, "plasmonic_quality_−ε1/ε2_at_633_nm": 0.11, "colour_CIELAB": {"L*": 73, "a*": 5, "b*": 4, "C*": 6}, "sunlight_absorbed_by_an_opaque_piece_percent": 47, "daylight_through_a_10_nm_film_percent": 34, "width_of_hyperbolic_range_eV": 0.0, "absorption_of_a_small_sphere_in_water_um2_per_um3": {"400 to 700 nm": 16, "700 to 1350 nm": 5.6}, "mean_interband_ε2_from_800_to_2500_nm": 38}, "structure": {"cell": {"a": 3.723, "c": 12.353}, "sites": [["Hf", "2g", 0, 0, 0.3621], ["Ti", "2h", "1/3", "2/3", 0.1278], ["As", "1a", 0, 0, 0], ["As", "1d", "1/3", "2/3", 0.5], ["As", "2i", "2/3", "1/3", 0.2374]], "relaxed_in": "r²SCAN", "starting_structure": "a calculated one from the Open Quantum Materials Database"}, "ground_state": {"method": "r²SCAN", "program": "dft", "energy_above_hull_meV_per_atom": 3, "magnetic_order": "none"}, "notes_on_the_results": {"notes": ["The free electrons' plasma energy is 2.49 eV (2.7 across c and 1.9 along c). The plasmon is given for light polarised across c, where the crystal conducts best. That polarisation's ε₁ first rises through zero at 0.53 eV, but with an ε₂ of 59 that is too damped to count as a plasmon. The lowest zero that is sharp, or has little loss, is the plasmon at 19.21 eV.", "For light polarised across c, the ε₂ of the transitions between bands is already over 1 at 0.3 eV, the lowest energy that is looked at, so no onset is given. A clear window, in which it stays under 1 just above the plasmon, is looked for only where the plasmon lies under 5 eV.", "At 633 nm, by axis, ε is 0.40 + 14i across c and −5.8 + 19i along c. Depending on the polarisation, it reflects 48% across c and 60% along c, a contrast of 12 points.", "The absorption of a small sphere of it in water has no strong, clear peak between 0.5 and 5 eV, but rises to 51 μm² per μm³ by 5 eV. The sphere's plasmon needs ε₁ near −3.5 and a small ε₂.", "From 1.55 eV to 2.57 eV, ε₁ is negative for one polarisation and positive for another, and that is the widest of several such stretches. But to count as hyperbolic it has to be larger in size than ε₂ in both, and no such range is 0.05 eV wide. Within that stretch it comes nearest at 2.15 eV, where ε is 2.5 + 11i across c and −3.4 + 16i along c."]}, "run_times": {"this_property": ["r²SCAN single point with independent-particle optics (8 atoms, 576 k-points, 134 bands, k·p interpolation between the k-points): 1.7 min on 4 vCPUs (AMD EPYC)."]}}